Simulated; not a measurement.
{"formula": "KLi2Cu3As2", "space_group": "R-3m", "property": "orbital make-up of the electronic states", "method": {"name": "r²SCAN, with Löwdin's projections of the states", "program": "our DFT code", "known_error": "In our tests on 61 crystals, our DFT code and VASP agreed within 0.05 eV on a centre and 1 point on a share nine times in ten, but another choice of orbitals often changes a share by 10 to 60% of itself, and typically moves a centre by 0.1 eV, or by 0.3 for an early metal's d and 0.7 for a metal's p."}, "notes": ["Our DFT code projects the states on free atoms' orbitals, made orthogonal by Löwdin's method, and our own script averages over energy, so counts and shares are approximate.", "A shell's centre is the mean energy of the middle 80% of its filled states, over all its element's atoms, and its marks are the means around their 10% and 90% points. Its count includes its share of the bonds, so a formally empty shell has one too.", "Energies are from the valence-band top, and states are counted down to −12 eV, or −17 for K 3p, As 4s and As 4p. A shell may have gaps between its marks, so its centre is a mean and needn't be a level. Weight in a distant band can pull a mark far out, and the centre too.", "The shares of the highest filled and the lowest empty state are means over any states that are degenerate with them. Those within 0.3 eV can differ, since a flatter band nearby can outweigh that state."], "caution": "Some of these results are doubtful; see the notes after them.", "structure": {"cell": {"a": 4.972, "c": 22.201}, "sites": [["K", "3a", 0, 0, 0], ["Li", "6c", 0, 0, 0.432], ["Cu", "9d", 0.5, 0, 0.5], ["As", "6c", 0, 0, 0.2508]], "relaxed_in": "r²SCAN", "starting_structure": "a calculated one, made by putting other elements into a structure from the Materials Project or the Crystallography Open Database and relaxing it with the learned potential PET-OMat"}, "values": {"filled_shells": {"K 3p": {"electrons_per_atom": 6.0, "centre_eV": -14.67, "lower_mark_eV": -14.7, "upper_mark_eV": -14.6}, "Cu 3d": {"electrons_per_atom": 9.8, "centre_eV": -3.08, "lower_mark_eV": -4.3, "upper_mark_eV": -1.9}, "As 4s": {"electrons_per_atom": 1.7, "centre_eV": -10.81, "lower_mark_eV": -11.6, "upper_mark_eV": -5.9}, "As 4p": {"electrons_per_atom": 4.4, "centre_eV": -2.65, "lower_mark_eV": -4.9, "upper_mark_eV": -1.0}}, "shares_within_0.3_eV_of_the_valence_band_top_percent": {"As 4p": 54, "Cu 3d": 35, "the rest": 11}, "shares_within_0.3_eV_of_the_conduction_band_bottom_percent": {"As 4p": 13, "Cu 3d": 6, "As 4s": 3, "the rest": 78}, "shares_of_the_highest_filled_state_percent": {"As 4p": 57, "Cu 3d": 36, "the rest": 7}, "shares_of_the_lowest_empty_state_percent": {"As 4p": 7, "As 4s": 4, "the rest": 90}}, "ground_state": {"method": "r²SCAN", "program": "our DFT code", "energy_above_hull_meV_per_atom": 38, "magnetic_order": "none"}, "notes_on_the_results": {"notes": ["The highest energy at which K 3p holds most of the states is −14.63 eV, and the next band begins 2.70 eV above that.", "The rest of the states lies in shells that aren't named, such as most elements' outer s, or in no orbital, as between the atoms. At the conduction-band bottom it is so large that the named shells are a poor description. Most metals' empty p shells aren't projected on, so their neighbours' counts and shares take in part of that weight.", "The remaining notes are on the crystal's structure and ground state.", "In r²SCAN, a gap as narrow as this crystal's is often half the real one, or less."]}, "run_times": {"this_property": ["Our DFT code, r²SCAN single point with density of states (8 atoms, 7×7×7 k-mesh, 13×13×13 k-mesh for the density of states): 15 s on 16 vCPUs (Intel Xeon)."]}}